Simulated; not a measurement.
{"formula": "Rb3Th2NpN6", "space_group": "C2/m", "property": "refractive index and optical absorption", "method": {"name": "r²SCAN with spin–orbit coupling, by independent particles, with the shift that would give HSE06's gap without the coupling, and without excitons, local fields or phonons", "program": "dft", "known_error": "In our tests it missed 15 measured gaps of compounds of Tl, Pb or Bi by 0.4 eV on average, mostly too low, and eight refractive indices were 4% too high."}, "notes": ["Each transition is smeared by 0.1 eV, which limits how well an onset is placed.", "The remaining notes are on the crystal's structure and ground state.", "With spin–orbit coupling a gap in r²SCAN is usually too narrow, so it needn't be nearer the real one than the gap without."], "caution": "Some of these results are doubtful; see the notes after them.", "values": {"refractive_index_at_long_wavelengths": 2.43, "electronic_permittivity": 5.93, "refractive_index_at_589_nm": 2.7, "refractive_index_at_589_nm_by_polarisation": {"perpendicular to the ab plane": 2.3, "along a": 2.88, "along b": 2.88}, "birefringence_at_long_wavelengths": 0.407, "birefringence_at_589_nm": 0.583, "abbe_number": null, "onset_of_direct_absorption_at_1_per_μm_eV": 1.97, "onset_above_band_gap_eV": 0.01, "onset_of_direct_absorption_at_10_per_μm_eV": 2.88, "direct_absorption_at_589_nm_per_μm": 3.8, "efficiency_of_an_ideal_solar_cell_0.5_μm_thick_by_direct_absorption_percent": 22.5}, "structure": {"cell": {"a": 6.3, "b": 10.906, "c": 7.054, "beta": 107.26}, "sites": [["Rb", "2a", 0, 0, 0], ["Rb", "4g", 0, 0.3362, 0], ["Th", "4h", 0, 0.1666, 0.5], ["Np", "2d", 0, 0.5, 0.5], ["N", "4i", 0.2523, 0, 0.6569], ["N", "8j", 0.2014, 0.3508, 0.6562]], "relaxed_in": "r²SCAN", "starting_structure": "a calculated one from the Alexandria database"}, "ground_state": {"method": "r²SCAN", "program": "dft", "energy_above_hull_meV_per_atom": 67, "magnetic_order": "none"}, "notes_on_the_results": {"notes": ["Every transition is moved up by 1.31 eV, which without the coupling would make the least direct gap 2.13 eV, as in HSE06. The coupling narrows r²SCAN's least direct gap by 0.16 eV, to 0.66 eV, which the shift makes 1.97 eV. It narrows r²SCAN's band gap by 0.16 eV, and the same change turns the 2.12 eV in HSE06 into 1.96 eV.", "The absorption at 589 nm is rough: near that height above the edge, a sum on this k-mesh without the coupling is up to 70% off the converged absorption. The absorption that is given below without the coupling is the converged one.", "The polarisations' onsets lie close together: their spread, from where one reaches 1 per μm to where all do, is 0.07 eV.", "Up to 9 eV, the mean ε₂, smoothed by 0.1 eV, has peaks of 4.2 at 3.8 eV and 6.0 at 6.4 eV.", "Light of 589 nm lies above the direct gap, so the index there is the real part of a complex one, which we haven't tested and which can change fast with the wavelength. The mean index doesn't rise from 656 nm to 486, where it is 2.67 and 2.65, so it has no Abbe number.", "Sunlight (AM1.5G) offers 15.5 mA/cm² above the band gap of 1.96 eV, of which a film 500 nm thick on a mirror, with no reflection at its front, absorbs 14.8. With only the radiative loss of a perfect absorber with that gap, a film's efficiency would be 22.5%. That is as uncertain as the absorption near the edge.", "Without the coupling, by the same functional and shift, absorption would reach 1 per μm at 2.52 eV, which is 0.40 eV above its band gap of 2.12 eV; the spread between polarisations would be 0.23 eV; the index at 589 nm would be 2.61; a film's efficiency would be 11.2%.", "With an empty 5f shell, the real absorption can begin far under HSE06's gap. UO₃'s begins about 1 eV under it (Wei et al., Chem. Sci. 16, 6744, 2025), and uranyl salts absorb from 2.5 eV (Skrodzki et al., Sci. Rep. 8, 11629, 2018), though our HSE06 gives UO₂F₂ a gap of 5.0 eV. The shift exceeds the unshifted direct gap with the coupling, so the strength of the absorption near the edge is uncertain. r²SCAN misplaces the f levels of Np, so the transitions from or to them are unreliable.", "HSE06's own gap with the coupling is 1.82 eV, where this spectrum takes 1.96.", "The remaining notes are on the crystal's structure and ground state.", "At its size, the gap in r²SCAN is typically 20 to 40% too narrow, by our tests, and can be under half the real one."]}, "run_times": {"this_property": ["r²SCAN single point (12 atoms, 45 k-points): 13 s on 4 vCPUs (Intel Xeon).", "HSE06 single point with band energies (12 atoms, 63 k-points, bands at 6 k-points): 3.6 min on 16 vCPUs (Intel Xeon).", "r²SCAN+SOC single point with band energies (12 atoms, 63 k-points, with a search for the band edges over many further k-points): 3.4 min on 16 vCPUs (Intel Xeon).", "r²SCAN+SOC ground state and band symmetries (12 atoms, 4×4×4 k-mesh): 65 s on 16 vCPUs (Intel Xeon).", "r²SCAN+SOC single point with independent-particle optics (12 atoms, 192 k-points, 1,536-point k-mesh for the optics, 164 empty bands): 28 min on 32 vCPUs (Intel Xeon).", "r²SCAN single point with independent-particle optics (12 atoms, 192 k-points, 1,536-point k-mesh for the optics, 82 empty bands): 3.9 min on 16 vCPUs (Intel Xeon).", "r²SCAN single point with independent-particle optics (12 atoms, 180 k-points, 82 empty bands, k·p interpolation between the k-points): 17 min on 4 vCPUs (Intel Xeon).", "Together these used 19 vCPU-hours."]}}